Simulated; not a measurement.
{"formula": "Ti6CBi", "space_group": "R-3m", "property": "orbital make-up of the electronic states", "method": {"name": "r²SCAN, with Löwdin's projections of the states", "program": "our DFT code", "known_error": "In our tests on 61 crystals, our DFT code and VASP agreed within 0.05 eV on a centre and 1 point on a share nine times in ten, but another choice of orbitals often changes a share by 10 to 60% of itself, and typically moves a centre by 0.1 eV, or by 0.3 for an early metal's d and 0.7 for a metal's p."}, "notes": ["Our DFT code projects the states on free atoms' orbitals, made orthogonal by Löwdin's method, and our own script averages over energy, so counts and shares are approximate.", "A shell's centre is the mean energy of the middle 80% of its filled states, over all its element's atoms, and its marks are the means around their 10% and 90% points. Its count includes its share of the bonds, so a formally empty shell has one too.", "Energies are from the Fermi level, and states are counted down to −17 eV. A shell may have gaps between its marks, so its centre is a mean and needn't be a level. Weight in a distant band can pull a mark far out, and the centre too.", "Densities of states are of both spins, and are converged to about 5%, except beside narrow peaks and in dips. Those at the Fermi level are averaged over about 0.1 eV, so beside a steep edge they take in its tail.", "The rest of the states lies in shells that aren't named, such as most elements' outer s, or in no orbital, as between the atoms. Most metals' empty p shells aren't projected on, so their neighbours' counts and shares take in part of that weight.", "These states are calculated without spin–orbit coupling, which would split Bi 6p."], "structure": {"cell": {"a": 8.172, "c": 6.972}, "sites": [["Ti", "18h", 0.1284, 0.8716, 0.1461], ["C", "3a", 0, 0, 0], ["Bi", "3b", 0, 0, 0.5]], "relaxed_in": "r²SCAN", "starting_structure": "a calculated one from the Alexandria database"}, "values": {"filled_shells": {"Ti 3d": {"electrons_per_atom": 2.9, "centre_eV": -1.61, "lower_mark_eV": -4.5, "upper_mark_eV": -0.5}, "C 2p": {"electrons_per_atom": 3.4, "centre_eV": -3.96, "lower_mark_eV": -5.2, "upper_mark_eV": -2.2}, "Bi 6s": {"electrons_per_atom": 1.6, "centre_eV": -12.19, "lower_mark_eV": -12.5, "upper_mark_eV": -9.9}, "Bi 6p": {"electrons_per_atom": 3.8, "centre_eV": -4.01, "lower_mark_eV": -5.3, "upper_mark_eV": -2.1}}, "states_at_the_fermi_level_per_eV_per_atom": 0.47, "mean_states_per_eV_per_atom_in_ranges_from_the_fermi_level": {"−1.5 to 0 eV": 1.0, "−0.3 to 0 eV": 0.38, "0 to 0.3 eV": 0.69, "0 to 1.5 eV": 1.27}, "shares_at_the_fermi_level_percent": {"Ti 3d": 92, "Bi 6p": 1, "C 2p": 1, "the rest": 5}, "states_at_the_fermi_level_per_eV_per_atom_of_its_element": {"Ti 3d": 0.58, "C 2p": 0.038, "Bi 6s": 0.012, "Bi 6p": 0.048}}, "ground_state": {"method": "r²SCAN", "program": "our DFT code", "energy_above_hull_meV_per_atom": 54, "magnetic_order": "none"}, "notes_on_the_results": {"notes": ["Within 1.5 eV of the Fermi level the density of states, per eV and atom and averaged over about 0.1 eV, is highest (2.26) at +1.30 eV. Within 1.5 eV of the Fermi level it is lowest (0.36) at −0.15 eV."]}, "run_times": {"this_property": ["Our DFT code, r²SCAN single point with density of states (8 atoms, 7×7×7 k-mesh, 13×13×13 k-mesh for the density of states): 11 s on 16 vCPUs (AMD EPYC)."]}}